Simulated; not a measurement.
{"formula": "Na3GaP2", "space_group": "Ibam", "property": "Bader charges", "method": {"name": "r²SCAN, with Bader's analysis of the density", "program": "our DFT code", "known_error": "In our tests on over 100 crystals, our DFT code's and VASP's mean charges of an element differed by 0.01 e in the median, and by about 0.3 e at most, in perchlorates, where our DFT code's match a calculation with all the electrons."}, "notes": ["A Bader charge is not an oxidation state: in a salt it's usually smaller, and in an alloy it also counts how the atoms share the space.", "Our own script averages the atoms' charges, and gives any maximum of the density on a bond between two like atoms of a non-metal or metalloid to those atoms.", "The remaining notes are on the crystal's structure and ground state.", "The gap in r²SCAN is typically 20 to 30% too narrow, by our tests."], "structure": {"cell": {"a": 6.746, "b": 13.023, "c": 6.162}, "sites": [["Na", "4a", 0, 0, 0.25], ["Na", "8j", 0.1881, 0.3117, 0], ["Ga", "4b", 0.5, 0, 0.25], ["P", "8j", 0.1991, 0.601, 0]], "relaxed_in": "r²SCAN", "starting_structure": "a calculated one, made by putting other elements into a structure from the Materials Project or the Crystallography Open Database and relaxing it with the learned potential PET-OMat"}, "values": {"mean_charges_e": {"Na": 0.82, "Ga": 0.76, "P": -1.61}, "mean_basin_volumes_Å3": {"Na": 10.9, "Ga": 15.1, "P": 43.8}}, "ground_state": {"method": "r²SCAN", "program": "our DFT code", "energy_above_hull_meV_per_atom": 0, "magnetic_order": "none"}, "run_times": {"this_property": ["Our DFT code, r²SCAN single point with Bader charges (12 atoms, 147 k-points): 28 s on 4 vCPUs (Intel Xeon)."]}}